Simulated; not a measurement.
{"formula": "YRuZn4", "space_group": "F-43m", "property": "electron–phonon coupling and superconductivity", "method": {"name": "An attempt at harmonic phonons and their coupling to the electrons by linear response in r²SCAN, without spin–orbit coupling, and then at the isotropic Eliashberg equations, with an assumed μ* of 0.13, the conventional value (arXiv:cond-mat/9604124), which we take at the phonons' root mean square energy", "program": "dft", "known_error": "In our tests on 39 superconductors it gave 0.3 to 5.5 times the measured transition temperature, and typically 1.3 times, on 20 its λ was typically 1.5 times the value inferred from experiment, and a few metals that hardly superconduct, or don't, got transitions of up to 12 K."}, "notes": ["The DFT code relaxed the crystal again in r²SCAN, where its volume is the same. Linear response gave its harmonic phonons and their coupling to the electrons, on a mesh that stands for a supercell 12 Å wide. The electrons' smearing of 0.4 eV, with which the phonons were calculated, can hide a weak charge-density wave. For the sums over the Fermi surface, the phonons and their coupling were interpolated onto a much denser mesh."], "caution": "Some of these results are doubtful; see the notes after them.", "values": {"electron_phonon_coupling_lambda": null, "superconducting_temperature_K": null}, "structure": {"cell": {"a": 7.178}, "sites": [["Y", "4a", 0, 0, 0], ["Ru", "4c", 0.25, 0.25, 0.25], ["Zn", "16e", 0.6233, 0.6233, 0.6233]], "relaxed_in": "r²SCAN", "starting_structure": "a calculated one from the Alexandria database"}, "ground_state": {"method": "r²SCAN", "program": "dft", "energy_above_hull_meV_per_atom": 0, "magnetic_order": "ferromagnetic", "kind_of_order_is_decided_in_this_method": false}, "notes_on_the_results": {"notes": ["No value is given. The ground state has moments, which a run in PBEsol didn't keep, and this calculation is of the crystal without them.", "The run's numbers follow all the same. They may be far off.", "Coupling: λ = 0.58, with 0.72 states per eV per atom at r²SCAN's Fermi level. The density of states is averaged over much less than 0.1 eV, and a mean over that range differs from it. The phonons that couple have a logarithmic mean of 14.7 meV and a root mean square of 16.6 meV, so λ⟨ω²⟩ = 159 meV². That product goes inversely as the mass of the atoms that move, so it weighs light atoms most, and compares the strength of scattering only between crystals of like masses. The highest phonon is 37.2 meV.", "Phonons under 13.5 meV give half of λ. By wavevector, the 42% of the zone that couples most strongly gives half. The three lowest of the 18 branches give 28%. By the atoms that move, Y gives 0.07, Ru gives 0.21 and Zn gives 0.30.", "Transition: the isotropic Eliashberg equations give 2.2 K with an assumed repulsion of μ* = 0.13 at the phonons' root mean square energy, 3.3 K with 0.10 and 1.4 K with 0.16. McMillan's formula gives 2.4 K, and Allen and Dynes's 2.5 K.", "The anisotropic equations, which let the gap vary over the Fermi surface as it can in a clean crystal, and follow the density of states away from the Fermi level, give 2.6 K. At a quarter of that temperature, the middle 90% of the states at the Fermi level have gaps of 0.31 to 0.49 meV, a spread of 45% of their mean.", "The coupling makes the electrons 1 + λ = 1.58 times as heavy, and with that their heat capacity over the temperature is γ = 16.05 mJ/(mol K²) per formula unit. The bands alone give a plasma energy of E = 2.7 eV and a Fermi speed of v = 0.25 × 10⁶ m/s, in the mean over directions. Without defects, the London penetration depth is then ħc√(1 + λ)/E = 91 nm. Mitrović's fit gives a superconducting gap of Δ = 0.34 meV for the isotropic transition, and so a coherence length of ħv/(πΔ(1 + λ)) = 95.8 nm.", "With an eighth of the points on the mesh for the Fermi surface, λ comes out within 1%, and the transition within 0.1 K. The full mesh's density of states is within 3% of the converged one. The phonons' own mesh wasn't refined. At q = (0.5, 0.5, 0.5) in the reciprocal axes of the cell that is given, where a distortion would double the primitive cell, the phonons are merely interpolated, so an instability there could be missed.", "The Fermi level lies on a narrow peak, where the density of states is 36% above its mean over about 0.2 eV either way. The smeared phonons don't feel that peak, and scattering would wash it out, so λ may be too high.", "The remaining notes are on the crystal's structure and ground state.", "The magnetic order is undecided, since the lowest states are too close to rank with confidence. DFT often gives a metal weak moments that the real one lacks, so this one's may not be real.", "The ground state leaves out spin–orbit coupling, which is strong on Ru, and can change or remove the moments, and with them the order and any gap."]}, "run_times": {"this_property": ["r²SCAN single point, 2 runs (6 atoms): 4 s (5×5×5 k-mesh) and 6 s (1,024 k-points) on 4 vCPUs (AMD EPYC).", "r²SCAN relaxation (6 atoms, 432 k-points, 2 steps): 6 s on 4 vCPUs (AMD EPYC).", "r²SCAN DFPT electron–phonon coupling with its ground state, Boltzmann resistivity and Eliashberg equations (6 atoms, 432 k-points, 16-point q-mesh, 8,192-point fine k- and q-mesh): 17 min on 16 vCPUs (Intel Xeon).", "Together these used 4.5 vCPU-hours."]}}